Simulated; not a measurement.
{"film": "amorphous In–Ga–Zn oxide (In:Ga:Zn = 1:3:6)", "defect": "one added H", "method": "Plane-wave PAW DFT in VASP 6.6.1, with the potentials In_d, Ga_d_GW, Zn, O and H, at 450 eV, in a periodic amorphous cell of about 72 metal atoms, made self-consistent at the one k-point (¼, ¼, ¼). Each run begins with a rough one in PBEsol, which in a charged cell gives a BRMIX warning, as it starts from neutral atoms. Every run is a single point at a structure that r²SCAN relaxed in our DFT code, in a cell that a learned potential had quenched. A defect's structure is a minimum from a search about one site. It needn't be the lowest there, nor its charge the stable one. The cell has one defect for about 100 O, and a uniform background cancels any charge. Its O are matched to the perfect film's by the least movement, which also names any vacant site, and a distance from the defect is from the nearest of that site and its H. r²SCAN and LAK are meta-GGAs, and HSE06 is a screened hybrid. A quadrupole coupling, as NMR sees it, is C_Q = eQV_zz/h, where V_zz is the largest principal value in size of the electric field gradient at the nucleus, with the atoms at rest and no spin. η is that tensor's asymmetry, from 0 to 1, and near 1 the sign of C_Q means little. Q is 2.85783 for ²H, −25.58 for ¹⁷O, 772 for ¹¹⁵In, 107 for ⁷¹Ga and 122 for ⁶⁷Zn, in mb (Pyykkö, Mol. Phys. 116, 1328, 2018), the last good to 8%. The cores are frozen, so their polarisation is left out. The atoms described are any H, any hydroxyl's O, the nearest metal to any H on metal and, where electrons are trapped, the nearby metal or pair of metals whose spheres gain most s electrons in r²SCAN. Beside an H, those must also match the metals that hold the electrons in our DFT code. If that leaves no O or no metal, the most changed one is added, which is that within 4 Å whose 1s level the defect moves most, up or down. In, Ga and Zn count as bonded to O within 2.65, 2.35 and 2.5 Å, and to H within 2.45, 2.2 and 2.25, and H to O within 1.3.", "film's_making": "The film is modelled by 8 cubic, periodic and stoichiometric cells of 154 atoms, with no surface and no hydrogen of their own. A learned potential cooled each from a melt, at 10 K/ps from 1,900 to 700 K, at no pressure. r²SCAN relaxed the cells to zero pressure, though a cube keeps a shear stress of about 1 GPa, and aged them: it put a vacancy (neutral, and +2) or a proton at each O, or a hydride beside each metal atom, relaxed, undid that and relaxed again, and kept any form that was over 0.04 eV lower with no O–O or metal–metal bond. A wider search can still find lower ones. A sputtered or ALD film isn't made so, and its structure may differ.", "known_errors": "Against PySCF's r²SCAN with all electrons in 11 small molecules, the gradients at In, Ga and Zn were on average 10 to 12% too small with the usual potentials, and 2 to 4% with semicore ones, which free the next s and p shells. With either they were about 4% too small at O, and 3% too large at H. In four cells of amorphous InGaZnO₄, semicore potentials raised In's by 10%, Ga's by 9% and Zn's by 4%. No value here is corrected for that. In five defects' cells with the usual potentials, a cutoff of 600 eV or four k-points moved an element's in r²SCAN by under 1% on average. No larger cell was tried, and no second code has repeated a film.", "lab_check": "Against seven measured couplings of Zn, Ga and O in crystalline oxides and hydroxides, r²SCAN's median miss was 20%, which misses our bar of 15%, LAK's 20% and HSE06's 18%. r²SCAN's were 20 to 26% too small at three Ga, 43% at the one Zn, and up to 17% too large at three O. With semicore potentials, which we tried afterwards, its median miss was 18%. We found none at In or H, or in a film.", "series": "Quadrupole couplings: added H atoms in amorphous In–Ga–Zn oxide (In:Ga:Zn = 1:3:6)", "cell": {"name": "cell 4, site 91", "atoms_with_no_defect": "In7 Ga21 Zn42 O84", "side_Å": 12.47, "film's_density_g/cm³": 5.44}, "charge": "+1", "hydrogen_is": "a hydroxyl", "atoms_within_4_Å_of_the_defect_or_described_below,_by_their_numbers_in_this_cell,_xyz_in_Å": "H 154: 0.00 0.00 0.00; O 106: 0.82 0.51 0.23; O 115: -1.44 -0.93 -0.29; Ga 14: 0.92 1.77 -1.19; Zn 62: -0.32 1.84 1.64; In 3: -0.14 -2.57 -0.08; O 97: -0.61 0.20 2.68; O 116: -0.18 1.17 -2.51; O 90: -0.54 2.74 -0.07; O 91: 1.81 -2.07 -0.75; In 4: 2.87 -0.35 0.08; Ga 12: -2.76 -0.33 0.87; Zn 57: 0.56 -1.31 2.92; O 143: 2.78 1.10 -1.45; O 127: -2.70 1.39 1.37; Zn 60: -2.76 -0.59 -1.90; O 102: 2.55 -1.29 1.97; O 103: -0.59 -2.77 2.19; O 81: 0.19 -2.04 -2.96; Ga 13: -0.09 -0.33 -3.58; O 120: 1.51 2.05 2.75; Zn 43: -2.65 2.70 -0.13; O 138: -3.21 1.36 -1.65; Zn 46: -1.83 2.18 -2.79", "nuclei": [{"nucleus": "²H of atom 154", "is": "a hydroxyl's H", "neighbours_(and_how_many_O_each_metal_has)": "nearest O at 0.994 and 1.74 Å; its O has Ga at 1.91 Å (5 O), In at 2.23 Å (6 O), Zn at 2.24 Å (6 O)", "C_Q_MHz": {"r²SCAN": 0.206, "LAK": 0.204, "HSE06": 0.207}, "η": {"r²SCAN": 0.06, "LAK": 0.06, "HSE06": 0.06}}, {"nucleus": "¹⁷O of atom 106", "is": "a hydroxyl's O", "neighbours_(and_how_many_O_each_metal_has)": "Ga at 1.91 Å (5 O), In at 2.23 Å (6 O), Zn at 2.24 Å (6 O); H at 0.994 Å", "from_the_defect_Å": 0.99, "in_the_perfect_film": "Ga at 1.89 Å (5 O), Zn at 1.99 Å (4 O), In at 2.13 Å (6 O), In at 2.48 Å (6 O)", "moved_from_there_Å": 0.31, "in_the_perfect_film_in_r²SCAN": {"C_Q_MHz": -2.36, "η": 0.47}, "C_Q_MHz": {"r²SCAN": -5.4, "LAK": -5.67, "HSE06": -5.41}, "η": {"r²SCAN": 0.54, "LAK": 0.5, "HSE06": 0.55}}, {"nucleus": "¹¹⁵In of atom 4", "is": "the most changed metal within 4 Å", "neighbours": "O at 2.11, 2.14, 2.18, 2.22, 2.23 and 2.30 Å; nearest metal Zn at 3.13 Å", "from_the_defect_Å": 2.89, "in_the_perfect_film": "O at 2.13, 2.13, 2.13, 2.21, 2.24 and 2.30 Å; nearest metal Ga at 3.09 Å", "moved_from_there_Å": 0.08, "in_the_perfect_film_in_r²SCAN": {"C_Q_MHz": 182, "η": 0.89}, "C_Q_MHz": {"r²SCAN": -188, "LAK": -185, "HSE06": -198}, "η": {"r²SCAN": 0.37, "LAK": 0.36, "HSE06": 0.36}}], "other_atoms_within_4_Å": {"columns": "the atom (and its neighbours), its distance from the defect in Å, C_Q in MHz in the perfect film in r²SCAN, the same here in r²SCAN, LAK and HSE06, and η here in r²SCAN", "rows": ["O 115 (InGaZn) 1.74 6.22 4.43 4.20 4.60 0.92", "Ga 14 (5 O) 2.33 -16.6 14.6 14.7 15.0 0.82", "Zn 62 (6 O, was 4 O) 2.48 -22.3 -27.0 -27.6 -27.9 0.12", "In 3 (5 O, was 6 O) 2.58 -378 201 199 211 0.40", "O 97 (InZn2) 2.76 6.03 5.57 5.32 5.76 0.43", "O 116 (Ga2Zn) 2.77 5.65 5.68 5.29 5.88 0.18", "O 90 (Ga2Zn2) 2.79 3.59 2.95 2.78 3.10 0.59", "O 91 (In2GaZn) 2.85 2.34 3.33 3.12 3.52 0.29", "Ga 12 (4 O) 2.91 -23.9 -21.8 -21.9 -22.8 0.89", "Zn 57 (4 O) 3.25 43.1 28.3 28.8 28.7 0.31", "O 143 (InGa2) 3.32 4.79 5.15 4.79 5.40 0.67", "O 127 (GaZn3, was InGaZn2) 3.33 -2.07 -2.70 -2.63 -2.82 0.45", "Zn 60 (5 O) 3.40 19.0 19.0 19.4 19.4 0.69", "O 102 (In2Zn2, was In2Zn) 3.47 -2.85 -2.74 -2.65 -2.86 0.65", "O 103 (In2GaZn) 3.58 -3.53 -3.34 -3.21 -3.41 0.20", "O 81 (Ga2Zn, was InGa2Zn) 3.60 2.61 4.46 4.05 4.65 0.11", "Ga 13 (4 O) 3.60 18.0 22.3 22.2 23.0 0.23", "O 120 (GaZn3) 3.74 1.86 1.96 1.82 2.08 0.92", "Zn 43 (5 O) 3.78 14.2 14.4 14.7 14.4 0.82", "O 138 (Zn4) 3.85 -1.35 -1.49 -1.39 -1.55 0.89", "Zn 46 (4 O) 3.99 18.9 20.8 21.0 21.1 0.68"]}, "run_times": ["r²SCAN ground state, with core levels and field gradients, in VASP, 2 runs (154 to 155 atoms): 477 to 676 s each on 16 vCPUs (AMD EPYC, Intel Xeon).", "LAK ground state, with core levels and field gradients, in VASP (155 atoms): 526 s on 16 vCPUs (AMD EPYC).", "HSE06 ground state, with core levels and field gradients, in VASP (155 atoms): 2,984 s on 16 vCPUs (AMD EPYC)."]}